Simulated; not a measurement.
{"property": "capture of carriers at a defect's level", "host": "α-Al₂O₃", "formula": "Al2O3", "space_group": "R-3c", "defect": "C on a site of O next to Mg on a site of Al", "symbol": "C_O–Mg_Al", "level": "(+2/+1)", "series": ["Capture at the levels of C_O–Mg_Al in α-Al₂O₃", "Capture at the (+2/+1) level of C_O in α-Al₂O₃, alone and with a neighbouring defect", "Capture at the (+2/+1) level of Mg_Al in α-Al₂O₃, alone and with a neighbouring defect"], "method": "Every value is calculated by DFT, and not measured, in our plane-wave PAW DFT code. Each is under its method's name: the screened hybrid HSE06; DD-r²SCAN, which is r²SCAN with a share of 1/ε∞ = 0.322 of unscreened exact exchange; the middle-range hybrid HISS; or plain r²SCAN, whose gap is too narrow. The cell has 190 sites, on r²SCAN's lattice, with one mean-value k-point and smooth cutoffs centred on 510 eV (HSE06 and HISS) and 540 eV (DD-r²SCAN and r²SCAN). Each charge's start came from a search of many sites, shapes and spins in r²SCAN and HSE06, on an earlier build. HSE06 relaxed those starts. To find two states that a downhill path joins, one charge's structure is then given the other charge and relaxed. Each method relaxed both states at those spins, and followed each along the line through the minima, with closed shells kept unpolarised. Lower electronic states were searched for at both minima's structures, and not at the other points. The points take a looser SCF tolerance than the default, which moved a test's energy by under 0.2 meV. Where the carrier leaves its orbital on the defect, the difference of the two curves is extended as a straight line. Levels have Kumagai and Oba's correction (Phys. Rev. B 89, 195205), and count from that method's own band edges. The ions beyond the cell are added, as a second vibration that a point charge displaces, to the relaxation energies, Huang–Rhys factors, light, barriers and cross-sections. Cross-sections follow Alkauskas, Yan and Van de Walle (Phys. Rev. B 90, 075202), on each method's anharmonic curves. All take HSE06's electron–phonon coupling with the bands within 26 meV of the edge, uncorrected for the cell's charge, and a point charge's Sommerfeld factor at HSE06's harmonic mean mass. That analysis is by our own code. There is no spin–orbit coupling, dispersion term, vibrational entropy or narrowing of the gap by vibrations.", "lab_check": {"result": "This kind missed most of the marks that were set before it was compared with measurements. Only its levels passed. The figures are HSE06's, mostly for Si, Ge and GaN, and no gate oxide or silicon nitride was checked.", "levels": "Passed in HSE06 and DD-r²SCAN, and missed in the other two. 55 of 57 were found, and missed by 0.13 eV on average (10% of the gap), and by up to 0.67. DD-r²SCAN's missed by 0.13, HISS's by 0.18 and r²SCAN's by 0.28. Differences within a host missed by 0.14 eV, which is 90% of their mean size, though those over 0.2 eV had the right sign in 93% of pairs. The only three in oxides (Ga₂O₃ and ZnO) were all about 0.4 eV too shallow (34 to 71% of their depth). HSE06's gaps of GaN and AlN are 8% too narrow, and the other hybrids' 5 to 16% too wide. Oxides' gaps may be further off.", "relaxation_energies": "Missed. 20 were too large by 0.17 eV on average (53% of the measured mean), as an offset and not a factor, and the other hybrids' were larger still. In GaN about 0.07 eV of that comes from how the measured ones are defined. Changes within a host were good to 28%, and those over 0.1 eV had the right sign in 96% of pairs. Ten phonon energies were 37% too low, largely as they leave out the ions beyond the cell.", "light": "Missed. All 16 energies were too low, by 0.45 eV on average (17%; DD-r²SCAN's missed by 12% and HISS's by 11%) and by up to 1.3 in ZnO, though changes over 0.2 eV within a host all had the right sign. Ten widths in GaN were within 11% on average, but their order was unreliable.", "cross_sections": "Missed badly. 30 of 44 got a value. The 16 that release under three times their relaxation energy were off by a median factor of 10, and by up to 10⁵. The other 14 were off by a median factor of about 6,000, and by up to 10¹⁰ or more, nearly all too low, as were all 7 at attractive centres.", "barriers": "Missed. The cross-sections' own had a value for only 11, which missed by 0.02 eV on average, or as much as their size. Of the 16 classical barriers on the curves, 8 were under 0.1 eV, and the rest were 0.12 to 2.3 eV. So a high barrier or a small cross-section here doesn't show that the real capture is slow."}, "known_error": "A random sample, of 69 levels of 25 defects, was repeated in HSE06 in a cell about twice as large, at one k-point. In gaps over 2 eV the levels moved by 0.3% of the gap on average, the relaxation energies by 1.5% of their mean and the barriers by 5% of theirs. In narrower gaps those were 1.3%, 7% and 27%, the last mostly in a few cases. Cross-sections typically moved under twofold, but at worst by over 10⁵ (in Ge). By the later, fuller set of those repeats, about one in nine distances between the minima, and one in seven Huang–Rhys factors, moved by 10% or more. Searching 26 crossings in all coordinates changed their barriers by about 20% of their mean, and lowered 5 by over 0.1 eV. In a small cell, VASP's HSE06 repeated 172 sums of the two relaxation energies to 0.3% of their mean in the wider gaps, and to 0.5% in the narrower. In one more it ended in another electronic state, and was 55% higher. A barrier that rests on an extended curve is rough. Searching 61 defects again, with three times the random moves, found a lower state at 7 of their 183 stable charges (4%).", "definitions": "Q is the mass-weighted distance along the straight line from the higher charge's minimum (x = 0) to the lower's (x = 1). A charge's relaxation energy is its energy at the other's structure above its own minimum. Its phonon energy is from the cell's curvature along Q about that minimum, and its Huang–Rhys factor counts the phonons in its relaxation. A barrier on the curves is the least classical energy at which the two states meet, with the carrier at its band's edge. Tunnelling or a crossing off the line can make a real activation energy far lower, and a repulsive centre's field adds to it. Marcus's is (released − λ)²/4λ, for the mean relaxation energy λ, where the two are within twofold. A capture is inverted if it releases more than the final charge's relaxation energy. Light's energies are vertical ones, between the level and that band's edge. They're given where they lie in the gap and both charges keep the carrier on the defect, and don't show that it glows. A width is at half height, for a Gaussian. It takes one vibration along the line for all those in the cell, and so is narrower than they would give wherever soft and stiff ones both take part. A cross-section is for direct capture by many phonons alone, into one final structure, and is the coefficient over √(3kT/m), with the density-of-states mass. It leaves out capture through excited or hydrogen-like states, other vibrations, Auger capture and light, so a real one can be far larger. The carrier is taken to be in its band, though many oxides trap holes by themselves. A host's atom between the sites, with an empty site beside it, has sometimes just swung aside by about 1 Å, with its bonds whole. A small v is a vacancy.", "notes_with_values_in_HSE06_unless_they_name_another_method": ["Some of these results are doubtful; see the notes after them."], "band_gap_eV": {"HSE06": 8.11, "DD-r²SCAN": 10.15, "HISS": 9.45, "r²SCAN": 7.15}, "level_above_valence_band_eV": {"HSE06": 3.01, "DD-r²SCAN": 4.18, "HISS": 3.69, "r²SCAN": 2.23}, "distance_between_the_minima_u½Å": {"HSE06": 1.59, "DD-r²SCAN": 1.64, "HISS": 1.63, "r²SCAN": 1.6}, "longest_move_of_an_atom_Å": {"HSE06": 0.2, "DD-r²SCAN": 0.21, "HISS": 0.2, "r²SCAN": 0.21}, "part_of_each_relaxation_energy_from_ions_beyond_the_cell_eV": 0.39, "states": [{"charge": 2, "net_spin_μB": 1, "structure_in_HSE06": "One C lies between the sites, with 2 O at 1.41 to 1.42 Å, 2 Al at 2.16 to 2.26 Å and 1 Mg at 2.19 Å. One Mg lies on a 6-fold site of Al, with 5 O at 1.86 to 2.16 Å and 1 C at 2.19 Å. A 4-fold site of O is empty, 1.27 Å from the C and 1.97 Å from the Mg. Those two atoms are 2.19 Å apart. Of the host's other atoms, these have drawn apart: O–Al from 1.97 to 2.62 Å.", "relaxation_energy_eV": {"HSE06": 1.74, "DD-r²SCAN": 1.88, "HISS": 1.88, "r²SCAN": 1.7}, "phonon_energy_meV": {"HSE06": 69, "DD-r²SCAN": 69, "HISS": 69, "r²SCAN": 68}, "Huang_Rhys_factor": {"HSE06": 23.0, "DD-r²SCAN": 25.0, "HISS": 25.0, "r²SCAN": 23.0}}, {"charge": 1, "net_spin_μB": 0, "structure_in_HSE06": "One C lies between the sites, with 2 O at 1.53 to 1.55 Å, 2 Al at 2.03 to 2.06 Å and 1 Mg at 2.13 Å. One Mg lies on a 6-fold site of Al, with 5 O at 1.87 to 2.17 Å and 1 C at 2.13 Å. A 4-fold site of O is empty, 1.08 Å from the C and 1.95 Å from the Mg. Those two atoms are 2.13 Å apart.", "relaxation_energy_eV": {"HSE06": 1.72, "DD-r²SCAN": 1.84, "HISS": 1.84, "r²SCAN": 1.72}, "phonon_energy_meV": {"HSE06": 67, "DD-r²SCAN": 67, "HISS": 68, "r²SCAN": 66}, "Huang_Rhys_factor": {"HSE06": 24.0, "DD-r²SCAN": 25.0, "HISS": 25.0, "r²SCAN": 24.0}}], "electron_capture": {"reaction": "C_O–Mg_Al(+2) + e⁻ → C_O–Mg_Al(+1)", "centre": "attractive", "energy_released_eV": {"HSE06": 5.1, "DD-r²SCAN": 5.97, "HISS": 5.75, "r²SCAN": 4.92}, "barrier_on_the_curves_eV": {"DD-r²SCAN": "over 2.5", "HISS": "over 2.5"}, "Marcus's_barrier_eV": {"HSE06": 1.63, "DD-r²SCAN": 2.27, "HISS": 2.04, "r²SCAN": 1.51}, "emitted_light_eV": {"HSE06": 3.38, "DD-r²SCAN": 4.13, "HISS": 3.92, "r²SCAN": 3.21}, "its_width_at_0_K_eV": {"HSE06": 0.84, "DD-r²SCAN": 0.87, "HISS": 0.87, "r²SCAN": 0.84}, "absorbed_light_that_frees_the_carrier_eV": {"HSE06": 6.85, "DD-r²SCAN": 7.86, "HISS": 7.63, "r²SCAN": 6.63}, "doubts_on_the_cross_section": "An attractive centre often captures much faster through its hydrogen-like states.", "direct_multiphonon_cross_section_at_300_K_cm²": {"HSE06": "under 1e-24", "DD-r²SCAN": "under 1e-24", "HISS": "under 1e-24", "r²SCAN": 2.4e-24}, "in_HSE06": {"coupling_eV_per_u½Å": 0.055, "coupling_taken_at": "C_O–Mg_Al(+1)", "Sommerfeld_factor_at_300_K": 20.0}}, "hole_capture": {"reaction": "C_O–Mg_Al(+1) + h⁺ → C_O–Mg_Al(+2)", "centre": "repulsive", "energy_released_eV": {"HSE06": 3.01, "DD-r²SCAN": 4.18, "HISS": 3.69, "r²SCAN": 2.23}, "barrier_on_the_curves_eV": {"r²SCAN": 0.05}, "Marcus's_barrier_eV": {"HSE06": 0.24, "DD-r²SCAN": 0.72, "HISS": 0.45, "r²SCAN": 0.04}, "emitted_light_eV": {"HSE06": 1.27, "DD-r²SCAN": 2.29, "HISS": 1.82, "r²SCAN": 0.52}, "its_width_at_0_K_eV": {"HSE06": 0.84, "DD-r²SCAN": 0.88, "HISS": 0.88}, "absorbed_light_that_frees_the_carrier_eV": {"HSE06": 4.74, "DD-r²SCAN": 6.02, "HISS": 5.53, "r²SCAN": 3.95}, "direct_multiphonon_cross_section_at_300_K_cm²": {"HSE06": 2.7e-21, "DD-r²SCAN": "under 1e-24", "HISS": 7.2e-23, "r²SCAN": 1.1e-19}, "in_HSE06": {"coupling_eV_per_u½Å": 0.0059, "coupling_taken_at": "C_O–Mg_Al(+2)", "Sommerfeld_factor_at_300_K": 0.0013, "coefficient_at_300_K_cm³_per_s": 2.1e-14, "cross_section_cm²": {"150 K": 2.5e-22, "450 K": 1.1e-20}, "its_activation_energy_near_300_K_eV": 0.09}}, "agreement_between_methods": {"the_level_lies": {"in the gap's lower half": "HSE06, DD-r²SCAN, HISS and r²SCAN"}, "the_lower_barrier_on_the_curves_is": {"the hole's": "HSE06, DD-r²SCAN, HISS and r²SCAN"}, "the_electron's_capture_is": {"inverted": "HSE06, DD-r²SCAN, HISS and r²SCAN"}, "the_hole's_capture_is": {"inverted": "HSE06, DD-r²SCAN, HISS and r²SCAN"}, "range_of_λ_among_the_hybrids_as_percent_of_its_mean": 7}, "atoms_in_HSE06": {"orbital_that_takes_the_carrier": "By Löwdin's projections at x = 0.5 and one k-point, which can make like atoms differ, it has 59% on C1 (mostly p), 8% on O2 (mostly p) and 6% on O1 (mostly p), and 0% on the half of the atoms that is furthest from the defect.", "bonds_and_near_distances_that_change_most_Å_from_+2_to_+1": ["Al2–C1 2.256 → 2.061", "O1–C1 1.414 → 1.552", "Al1–C1 2.157 → 2.026", "O2–Al5 2.129 → 2.008", "O2–C1 1.416 → 1.527", "Al2–O7 2.005 → 2.094"], "columns": "atom | place at x = 0, in Å from the defect's middle | move to x = 1, in Å | moments at x = 0 and 1, in μB | Bader charges likewise", "nearest_atoms": ["C1 | 0.79 -0.44 0.42 | -0.11 -0.09 -0.14 | 0.51 0.00 | 0.27 -0.52", "Mg1 | -0.82 1.03 0.17 | 0.00 -0.04 0.02 | 0.04 0.00 | 1.74 1.73", "O1 | 0.92 0.65 1.31 | -0.05 -0.01 -0.03 | 0.09 0.00 | -1.45 -1.43", "O2 | 0.91 -1.58 1.26 | 0.04 -0.10 -0.01 | 0.10 0.00 | -1.47 -1.46", "O3 | -2.51 1.03 -0.62 | -0.01 0.00 0.01 | 0.00 0.00 | -1.72 -1.72", "O4 | 0.33 2.35 -0.64 | -0.01 -0.01 0.00 | 0.00 0.00 | -1.71 -1.71", "O5 | -1.45 2.16 1.65 | -0.01 0.01 0.00 | 0.00 0.00 | -1.72 -1.72", "Al1 | 1.84 -0.43 -1.46 | 0.01 -0.01 0.09 | 0.04 0.00 | 2.56 2.55", "Al2 | -0.92 -1.87 0.78 | 0.02 0.10 0.00 | 0.05 0.00 | 2.57 2.56", "Al3 | -0.75 -1.95 -2.03 | 0.02 0.01 0.03 | 0.00 0.00 | 2.57 2.58", "O6 | -1.49 -0.39 1.65 | -0.06 0.02 0.06 | 0.03 0.00 | -1.71 -1.72", "Al4 | 1.81 -0.46 2.59 | -0.04 -0.01 -0.09 | 0.01 0.00 | 2.58 2.59", "O7 | 0.00 -3.00 -0.59 | 0.00 -0.03 -0.03 | 0.00 0.00 | -1.72 -1.72", "Al5 | 1.70 -3.23 0.18 | -0.01 0.02 0.01 | 0.01 0.00 | 2.59 2.59"]}, "curves_in_HSE06": {"columns": "x | Q in u½Å | the cell's energy in eV above its own minimum, of C_O–Mg_Al(+2) | of C_O–Mg_Al(+1). Brackets mark a point that the curve leaves out, as one charge's electrons are changing their state there or before it, and a dash one that wasn't obtained.", "points": ["-1.33 | -2.11 | 2.604 | 6.997", "-0.98 | -1.55 | 1.404 | 5.122", "-0.65 | -1.03 | 0.605 | 3.569", "-0.32 | -0.50 | 0.144 | 2.297", "0.00 | 0.00 | 0.000 | 1.330", "0.25 | 0.40 | 0.087 | 0.750", "0.50 | 0.79 | 0.346 | 0.334", "0.75 | 1.19 | 0.769 | 0.083", "1.00 | 1.59 | 1.349 | 0.000", "1.32 | 2.10 | 2.314 | 0.140", "1.67 | 2.65 | 3.567 | 0.599", "2.03 | 3.22 | (4.788) | 1.397", "2.40 | 3.82 | – | 2.595"]}, "host_crystal": {"primitive_cell_Å": ["-4.7596 0.0000 0.0000", "2.3798 -4.1219 0.0000", "-2.3798 1.3740 4.3321"], "supercell_matrix": [[-2, -3, -1], [0, 2, -1], [3, 0, -1]], "nearest_image_Å": 12.7, "means_over_directions_in_r²SCAN": {"optical_permittivity": 3.1, "static_permittivity": 10.1, "mean_longitudinal_optical_phonon_meV": 108}, "masses_of_one_band_and_valley_in_HSE06": {"electron": {"density_of_states": 0.38, "harmonic_mean": 0.38}, "hole": {"density_of_states": 2.1, "harmonic_mean": 0.9}}}, "notes_on_the_results": {"notes_with_values_in_HSE06_unless_they_name_another_method": ["In C_O–Mg_Al(+2), C has left its site.", "The search for starts, in HSE06 or r²SCAN, met a state a little under its own lowest C_O–Mg_Al(+2), at this charge or another, in which the host had rearranged further or another defect had formed. That state wasn't taken as a start.", "In C_O–Mg_Al(+1), C has left its site."]}, "run_times": ["HSE06 relaxation and search for lower electronic states in our DFT code, 3 runs (190 atoms): 20 to 23 s each on one H100.", "HSE06 in our DFT code: both charges' relaxations, the points of both curves, and the searches for lower electronic states (190 atoms): 146 s on one H100.", "HSE06 relaxation of the perfect supercell, and band edges in the primitive cell, in our DFT code (190 atoms): 22 s on one H200.", "HSE06 electron–phonon couplings with the band edges in our DFT code (190 atoms): 107 s on one H100.", "DD-r²SCAN in our DFT code: both charges' relaxations, the points of both curves, and the searches for lower electronic states (190 atoms): 210 s on one H100.", "DD-r²SCAN relaxation of the perfect supercell, and band edges in the primitive cell, in our DFT code (190 atoms): 14 s on one H200.", "HISS in our DFT code: both charges' relaxations, the points of both curves, and the searches for lower electronic states (190 atoms): 212 s on one H100.", "HISS relaxation of the perfect supercell, and band edges in the primitive cell, in our DFT code (190 atoms): 28 s on one H200.", "r²SCAN in our DFT code: both charges' relaxations, the points of both curves, and the searches for lower electronic states (190 atoms): 558 s on 32 vCPUs (Intel Xeon 6975P-C).", "r²SCAN relaxation of the perfect supercell, and band edges in the primitive cell, in our DFT code (190 atoms): 12 s on 32 vCPUs (AMD EPYC)."]}